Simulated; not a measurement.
{"formula": "Ba2CaPuO6", "space_group": "C2/m", "property": "electric field gradients and quadrupole couplings", "method": {"name": "r²SCAN+U (U = 1 eV on Pu)", "program": "dft", "known_error": "In our tests on 74 crystals, none a known magnet or with a U, 83 quadrupole couplings lay typically 10% from the measured ones, but small ones can be far off, and in four salts with nearly degenerate d orbitals Fe's Mössbauer splittings were mostly 1.6 to 3 times too large."}, "notes": ["The gradients are for atoms at rest. Vzz is the tensor's principal value of largest size. A coupling is the size of eQVzz/h, for the isotope's tabulated quadrupole moment Q (Stone, IAEA, INDC(NDS)-0833, 2021). A site's number counts its element's sites in the structure's order.", "Spin–orbit coupling is left out, which can move the gradients at and beside Pu. In our tests it moved some heavy elements' by next to nothing, and Bi's in Bi₂Se₃ by over half.", "The gradients are those of the magnetic state, whose order, uneven filling of the orbitals or slight distortion can give a site a gradient or an asymmetry that the structure's symmetry forbids. Where it makes a site's atoms differ, the largest is given. An NQR line leaves out the hyperfine field of that order, which would split it.", "The remaining notes are on the crystal's structure and ground state.", "With spin–orbit coupling a gap in r²SCAN+U is usually too narrow, so it needn't be nearer the real one than the gap without.", "r²SCAN+U can choose the wrong magnetic order, or give one to a crystal that really has none."], "caution": "The crystal's structure or ground state is in some doubt; see the notes after the results.", "structure": {"cell": {"a": 10.586, "b": 6.067, "c": 6.169, "beta": 125.64}, "sites": [["Ba", "4i", 0.2509, 0, 0.7564], ["Ca", "2a", 0, 0, 0], ["Pu", "2d", 0, 0.5, 0.5], ["O", "4i", 0.2652, 0, 0.3343], ["O", "8j", 0.0391, 0.2629, 0.7736]], "relaxed_in": "r²SCAN+U (U = 1 eV on Pu)", "starting_structure": "a calculated one from the Alexandria database"}, "values": {"sites": {"Ba": {"Vzz_1e21_V_per_m2": -5.82, "asymmetry": 0.7, "isotope": "137Ba", "quadrupole_coupling_size_MHz": 33.2, "highest_NQR_line_MHz": 17.9}, "Ca": {"Vzz_1e21_V_per_m2": -0.62, "asymmetry": 0.43, "isotope": "43Ca", "quadrupole_coupling_size_MHz": 0.609, "highest_NQR_line_MHz": 0.128}, "Pu": {"Vzz_1e21_V_per_m2": null}, "O1": {"Vzz_1e21_V_per_m2": 2.97, "asymmetry": 0.08, "Vzz_axis": "towards a neighbouring Pu", "isotope": "17O", "quadrupole_coupling_size_MHz": 1.84, "highest_NQR_line_MHz": 0.552}, "O2": {"Vzz_1e21_V_per_m2": 2.65, "asymmetry": 0.55, "Vzz_axis": "towards a neighbouring Pu", "isotope": "17O", "quadrupole_coupling_size_MHz": 1.64, "highest_NQR_line_MHz": 0.467}}}, "ground_state": {"method": "r²SCAN+U", "program": "dft", "energy_above_hull_meV_per_atom": 0, "magnetic_order": "antiferromagnetic"}, "notes_on_the_results": {"notes": ["In 10²¹ V/m², Vzz comes out as −4.45 (asymmetry 0.18) at Pu. That isn't given as a value, since the f shell may be partly filled, and this calculation can't be relied on for which of its orbitals are filled.", "By Löwdin's projections, O1's p orbital along the axis of Vzz holds 1.53 electrons, and the two across it 1.64 each on average; O2's p orbital along the axis of Vzz holds 1.54 electrons, and the two across it 1.64 each on average. These counts move charge from anions to cations, so they compare only between sites with like neighbours, and to about 0.03 electron. In our tests an imbalance of under 0.2 electron followed the gradient poorly.", "The remaining notes are on the crystal's structure and ground state.", "The crystal's relaxation began in space group I4/m with 10 atoms in the primitive cell, and didn't keep that symmetry.", "The ground state's moments on plutonium are the spins alone, without the orbital moments that spin–orbit coupling brings. The real moments on plutonium, and their order, may be quite different, or they may vanish.", "The electrons with a U may settle in several states, and this is the lowest that a search found in this cell. An order of f orbitals can distort a crystal far more here than it really does."]}, "run_times": {"this_property": ["r²SCAN+U single point with electric field gradients (20 atoms, 108 k-points, spin-polarised): 29 s on 16 vCPUs (AMD EPYC).", "r²SCAN+U single point (20 atoms, 108 k-points, spin-polarised): 94 s on 16 vCPUs (Intel Xeon).", "Together these used 33 vCPU-minutes."]}}